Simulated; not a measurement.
{"formula": "MgMn2Si4O12", "space_group": "C2", "property": "surface energy and band edges", "of": {"face": "(1 1 -1)", "terminations": ["MgO, with Si at 0.37 Å beneath it as cut", "O, with Si at 0.40 Å and O at 0.76 Å beneath it as cut"]}, "method": {"name": "r²SCAN+U (U = 1.7 eV on Mn) on a slab", "program": "dft"}, "notes": ["The slab's two sides differ, so its energy and stress are their means, and any pair of numbers is in the order of the terminations.", "With a U, the d or f electrons at a face may have several states, and no other was sought.", "The slab is bare and stoichiometric. A learned potential (PET-OMat) chose its cut.", "The remaining notes are on the crystal's structure and ground state.", "In our tests on oxides, the gap in r²SCAN with a U missed measured ones by 0.5 eV on average, and was about as often too wide as too narrow.", "r²SCAN+U can choose the wrong magnetic order, or give one to a crystal that really has none."], "caution": "Some of these results are doubtful; see the notes after them.", "values": {"mean_surface_energy_J_per_m2": null, "ionisation_energy_eV": null, "electron_affinity_eV": null}, "structure": {"cell": {"a": 9.511, "b": 8.487, "c": 5.39, "beta": 108.12}, "sites": [["Mg", "2a", 0, -0.0006, 0], ["Mn", "2a", 0, 0.3727, 0], ["Mn", "2b", 0, 0.1908, 0.5], ["Si", "4c", 0.1986, 0.6876, 0.9718], ["Si", "4c", 0.2007, 0.8644, 0.4788], ["O", "4c", 0.1197, 0.1887, 0.9275], ["O", "4c", 0.1215, 0.0347, 0.4082], ["O", "4c", 0.1213, 0.3521, 0.4207], ["O", "4c", 0.1379, 0.7788, 0.6935], ["O", "4c", 0.1392, 0.7923, 0.1771], ["O", "4c", 0.1436, 0.5108, 0.9632]], "relaxed_in": "r²SCAN+U (U = 1.7 eV on Mn)", "starting_structure": "a calculated one from the Materials Project", "slab": {"atoms": 95, "thickness_A": 22.2, "surface_cell": {"a": 6.37, "b": 7.33, "gamma": 94.1}}}, "ground_state": {"method": "r²SCAN+U", "program": "dft", "energy_above_hull_meV_per_atom": 59, "magnetic_order": "ferrimagnetic"}, "notes_on_the_results": {"notes": ["As cut, the slab has an electric field inside, from a polar cut or from charge that passes between its sides, and it wasn't relaxed. Another termination of this face needn't have one. Such a field tilts a slab's levels, and makes its energy depend on its thickness. So its figures are unreliable, and none is given as a value.", "The cut breaks 4.3 Mg–O (2.08 to 2.16 Å), 4.3 Mn–O (1.92 to 2.04 Å) and 4.3 Si–O (1.63 to 1.66 Å) bonds per nm², for the two new faces together.", "The remaining notes are on the crystal's structure and ground state.", "Learned potentials relaxed some other structures of this formula and put them higher, and DFT didn't calculate them, so one may still be lower.", "In rougher runs, whose k-points may differ, another magnetic order lies only 2.3 meV per Mn above the one that is given, and has a gap in r²SCAN+U that is about 0.5 eV wider."], "on_the_method": {"known_error": "None applies, since it gives no value."}}, "run_times": {"this_property": ["The learned potential PET-OMat, first guess at the structure, which DFT may not use (19 atoms): 42 s on 4 vCPUs (AMD EPYC).", "The learned potential PET-OMat, screening and relaxations of candidate slabs, 7 runs: from 77 s (at most 96 atoms, 1 face) to 12 min (at most 96 atoms, 13 faces) on 16 vCPUs, summing to 29 min.", "r²SCAN+U single point, 28 runs (spin-polarised): from 8 s (19 atoms, 72 k-points) to 19 min (95 atoms, 66 k-points, cell with vacuum) on 16 vCPUs, summing to 2.4 h.", "r²SCAN+U single point (19 atoms, 4×4×4 k-mesh, spin-polarised): 34 s on 4 vCPUs (Intel Xeon).", "r²SCAN+U relaxation in a fixed cell, 13 runs (spin-polarised): from 21 s (19 atoms, 72 k-points, 6 steps) to 18 min (95 atoms, 28 k-points, cell with vacuum, 17 steps) on 16 vCPUs, summing to 47 min.", "r²SCAN+U single point with band energies, 2 runs (95 atoms, spin-polarised, cell with vacuum): 9.7 min (66 k-points, bands at 22 k-points) and 12 min (77 k-points, bands at 29 k-points) on 16 vCPUs (AMD EPYC).", "r²SCAN+U single point with band energies (19 atoms, 36 k-points, bands at 1 k-point, spin-polarised): 25 s on 4 vCPUs (Intel Xeon).", "HSE06 single point with band energies (19 atoms, 36 k-points, bands at 4 k-points, spin-polarised): 43 s on 16 vCPUs (AMD EPYC).", "Together these used 64 vCPU-hours.", "These runs were for 8 cuts of its faces together."]}}